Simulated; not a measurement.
{"formula": "Ta3TeI3Br4", "space_group": "P3m1", "property": "relaxed structure and formation energy", "method": {"name": "r²SCAN+rVV10", "program": "our DFT code", "known_error": "On layered crystals in our tests, it missed measured formation enthalpies by 0.08 eV per atom and volumes by 1.9% on average. Its competing phases and elements may have used any of our builds. Put on one zero, their energies agreed within 0.13 meV per atom in nine of ten, but about one magnetic run in fifty ended in another state."}, "notes": ["A learned potential took the relaxation's first steps, and DFT finished it. No distortion of lower symmetry was looked for, except any that an order of spins or orbitals brings, so the crystal may be unstable against one.", "The values with spin–orbit coupling rest on a further run, with no atom moved. All the others leave it out. In our tests on six compounds, our DFT code and VASP differed by 0.01 eV per atom on average in the coupling's effect on the formation energy.", "The hull is built from a list of measured and predicted phases of these elements, in the same method. Most of those were relaxed by a learned potential and then loosely by DFT, which in a few left the potential's cell as it was.", "In our tests the cohesive energies of 22 transition metals missed by 0.4 eV per atom on average, and a compound carries its elements' errors in proportion.", "A label such as Br1 counts that element's sites, in the structure's order.", "The formation energy is relative to bcc Ta, trigonal Te, solid I₂ and solid Br₂.", "Our list of phases has no other structure of this formula, so none was compared."], "caution": "Some of these results are doubtful; see the notes after them.", "structure": {"cell": {"a": 7.406, "c": 6.796}, "sites": [["Ta", "3d", 0.1314, 0.8686, 0], ["Te", "1a", 0, 0, 0.3097], ["I", "3d", 0.502, 0.498, 0.2282], ["Br", "1b", "1/3", "2/3", 0.8003], ["Br", "3d", 0.8339, 0.1661, 0.7534]], "relaxed_in": "r²SCAN+rVV10", "before_relaxation": {"source": "a calculated one, made by putting other elements into a structure from the Materials Project or the Crystallography Open Database and relaxing it with the learned potential PET-OMat", "space_group": "P3m1", "cell": {"a": 7.479, "c": 7.843}, "sites": [["Ta", "3d", 0.1311, 0.8689, 0], ["Te", "1a", 0, 0, 0.2724], ["I", "3d", 0.5024, 0.4976, 0.1947], ["Br", "1b", "1/3", "2/3", 0.8282], ["Br", "3d", 0.8366, 0.1634, 0.7816]]}}, "values": {"formation_energy_eV_per_atom": -0.777, "energy_above_hull_meV_per_atom": 14, "cohesive_energy_eV_per_atom": 4.21, "band_gap_eV": 0.89, "gap_is_direct": false, "least_direct_gap_eV": 0.9, "density_g_per_cm3": 7.05, "volume_Å3_per_atom": 29.35, "magnetic_order": "none", "formation_energy_with_spin_orbit_eV_per_atom": -0.767, "band_gap_with_spin_orbit_eV": 0.85, "least_direct_gap_with_spin_orbit_eV": 0.85, "dimensions_of_bonding": 2, "is_polar": true, "nearest_neighbours_Å": {"Ta–Br": 2.57, "Ta–Te": 2.7, "Ta–I": 2.86}, "neighbours": {"Ta": "3 Br (2 at 2.57 and 1 at 2.92 Å), 1 Te at 2.70 Å, 2 I at 2.86 Å and 2 Ta at 2.92 Å [TaBr₃TeI₂ octahedron, uneven bonds, angles 78 to 111°]", "Te": "3 Ta at 2.70 Å", "I": "2 Ta at 2.86 Å (103° apart)", "Br1": "3 Ta at 2.92 Å", "Br2": "2 Ta at 2.57 Å (69° apart)"}, "lowest_mixture_of_other_formulas": [{"formula": "Ta3TeBr7", "space_group": "P6_3mc", "share_of_atoms": 0.571, "formation_energy_eV_per_atom": -0.969, "structure_is_by_analogy": true}, {"formula": "Ta3TeI7", "space_group": "P6_3mc", "share_of_atoms": 0.429, "formation_energy_eV_per_atom": -0.554, "structure_is_from": "the Materials Project"}], "energy_above_that_mixture_meV_per_atom": 14}, "notes_on_the_results": {"notes": ["Through its 1 Te, 2 I and 3 Br, Ta shares edges with 4 Ta.", "The strongest bonds, judged by their lengths, form layers, and the shortest contact between those is Te–Br at 3.69 Å.", "No lower state came from starting with parallel or opposed spins.", "The band gap is indirect, from M to Γ. The least direct gap lies at M.", "At its size, the gap in r²SCAN+rVV10 is typically 20 to 40% too narrow, by our tests, and can be under half the real one."]}, "run_times": {"relaxation_and_ground_state": ["The learned potential PET-MAD, first guess at the structure, which DFT may not use (11 atoms): 16 s on 4 vCPUs (AMD EPYC).", "Our DFT code, r²SCAN+rVV10 single point, 5 runs (11 atoms): from 13 s (48 k-points, light settings) to 31 s (48 k-points, spin-polarised, light settings) on 4 vCPUs (Intel Xeon), summing to 1.9 min.", "Our DFT code, r²SCAN+rVV10 relaxation, 3 runs (11 atoms): from 5 s (80 k-points, 2 steps) to 11 s (4×4×4 k-mesh, 7 steps) on 16 vCPUs, summing to 23 s.", "Our DFT code, r²SCAN+rVV10 single point with band energies, 2 runs (11 atoms, 5×5×5 k-mesh): 9 s (bands at 75 k-points) and 9 s (bands at 41 k-points) on 16 vCPUs (AMD EPYC).", "Our DFT code, r²SCAN+rVV10+SOC single point with band energies (11 atoms, 48 k-points, bands at 9 k-points): 9 s on 16 vCPUs (AMD EPYC).", "Together these used 22 vCPU-minutes."]}}